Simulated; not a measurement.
{"material": "AuGa on 6H-SiC(0001)", "family": "contacts to silicon carbide", "design": {"semiconductor": "6H-SiC", "face": "(0001)", "contact": "AuGa"}, "name": "AuGa on 6H-SiC(0001)", "semiconductor": "6H-SiC", "semiconductor_face": "(0001)", "contact": "AuGa", "contact_structure": "relaxed from COD 9008926", "contact_space_group": "Pnma", "spin": "none, so any magnetic order is left out", "terminating_element": null, "segregated_element": null, "method": "Periodic cells of alternating semiconductor and contact, each with two interfaces and its own orientation of the contact, which takes the strain. The learned potential PET-MAD chose each cell's endings and arrangement. Our DFT code then relaxed all but the semiconductor's middle in r²SCAN (PAW, 480 eV). A barrier joins r²SCAN's Fermi level to the bulk's HSE06 band edges through the electrostatic potential in that middle, with spin–orbit coupling in the valence edge. It is the named face's, and the interface energy is the mean of that face's and the opposite one's. The interface energy is against the bulk semiconductor and the strained contact, whose strain energy is the learned potential's, at the chemical potentials given, which are in the middle of any range that is left free, and against the pure element for any added atoms. That with no reservoir has each cell at the potentials that favour it least, of those that the two crystals allow. A relaxation has settled once its forces are under 0.12 eV/Å and the next step promises under 0.03 eV, or once they are under 0.35 eV/Å and two steps have gained under 0.03 eV.", "check_against_measurements": {"summary": "This method failed its comparison with measurements on such contacts. Against 8 published barriers of cleanly laid or reacted contacts on bare 6H-SiC, it was 0.39 eV off (root mean square), and 0.18 eV too high on average. Seven more, on oxygen-covered 3C-SiC, were 0.71 eV too low. Over all 15, the difference between two contacts was 0.51 eV off, which is worse than the 0.41 eV of predicting none, and had the right sign in only 12 of 23 pairs that differ by 0.2 eV or more. Most compounds, and interface energies, are unchecked. The calculated gaps are 0.11 to 0.14 eV under the measured ones in Hara's thesis (Kyoto University). So these values are this method's, and aren't known to be a real contact's.", "properties": {}}, "notes": ["on this polar face the barrier is rough, as the potential's slope in the semiconductor's middle is followed in a straight line to the face", "every interface is clean and at 0 K; the search lets the outer 3 to 4 Å of each crystal mix, which for a reactive metal can take up most or all of the contact, as that may be only 11 Å thick", "the search is short and can miss the lowest arrangement, and the barriers have no image lowering or band bending", "the k-mesh is shifted to leave out the zone's centre, so states at a band's very edge aren't sampled; a negative barrier means that the Fermi level lies in the band, and its size is rough", "VASP supplied the band edges' small steps from the k-mesh to the true extrema, and the spin–orbit shift", "the search could add or remove outer atoms, so the element that meets the contact needn't be the one that usually ends this face"], "electron_barrier_eV": 1.19, "hole_barrier_eV": 1.72, "hse06_band_gap_eV": 2.91, "interface_energy_J_per_m2": 1.53, "interface_energy_with_no_reservoir_J_per_m2": 1.62, "values_are": "means over the cells", "cells_without_a_result": 0, "barrier_standard_error_eV": 0.19, "barrier_standard_error_is": "from the 0.27 eV by which such a contact's cells usually scatter", "chemical_potentials_against_the_elements_eV": {"Si": -0.36, "C": -0.36, "Au": -0.22, "Ga": -0.22}, "cells": [{"contact_face": "(100)", "contact_strains_percent": [-1.5, -3.1], "area_angstrom2": 65.6, "formula": "C72Au24Ga30Si72", "electron_barrier_eV": 1.05, "hole_barrier_eV": 1.86, "interface_energy_J_per_m2": 1.46, "rough_electron_barrier_at_the_opposite_face_eV": 1.89, "k_mesh": [4, 4, 1], "largest_force_eV_per_angstrom": 0.102, "relaxation_settled": true, "thickest_mixed_layer_angstrom": 0.0, "contact_atoms": 54, "contact_atoms_over_3.6_angstrom_from_the_semiconductors": 38, "structure_from_the_learned_potential": {"lattice_angstrom": [[6.153, 0.0, 0.0], [0.0, 10.658, 0.0], [-0.158, -1.635, 37.773]], "species": ["Ga", "Ga", "Ga", "Au", "Au", "Au", "Au", "Au", "Au", "Ga", "Ga", "Ga", "Ga", "Ga", "Ga", "C", "C", "C", "C", "C", "C", "C", "C", "Si", "Si", "Si", "Si", "Si", "Si", "Si", "Si", "C", "C", "C", "C", "C", "C", "C", "C", "Si", "Si", "Si", "Si", "Si", "Si", "Si", "Si", "C", "C", "C", "C", "C", "C", "C", "C", "Si", "Si", "Si", "Si", "Si", "Si", "Si", "Si", "C", "C", "C", "C", "C", "C", "C", "C", "Si", "Si", "Si", "Si", "Si", "Si", "Si", "Si", "C", "C", "C", "C", "C", "C", "C", "C", "Si", "Si", "Si", "Si", "Si", "Si", "Si", "Si", "C", "C", "C", "C", "C", "C", "C", "C", "Si", "Si", "Si", "Si", "Si", "Si", "Si", "Si", "C", "C", "C", "C", "C", "C", "C", "C", "Si", "Si", "Si", "Si", "Si", "Si", "Si", "Si", "C", "C", "C", "C", "C", "C", "C", "C", "Si", "Si", "Si", "Si", "Si", "Si", "Si", "Si", "C", "C", "C", "C", "C", "C", "C", "C", "Si", "Si", "Si", "Si", "Si", "Si", "Si", "Si", "Ga", "Ga", "Ga", "Ga", "Ga", "Ga", "Au", "Au", "Au", "Au", "Au", "Au", "Ga", "Ga", "Ga", "Ga", "Ga", "Ga", "Au", "Au", "Au", "Au", "Au", "Au", "Ga", "Ga", "Ga", "Ga", "Ga", "Ga", "Au", "Au", "Au", "Au", "Au", "Au", "Ga", "Ga", "Ga"], "cartesian_positions_angstrom": [[1.086, 2.22, -14.934], [1.088, 4.875, -14.928], [1.781, 8.883, -14.755], [3.675, 2.007, -14.154], [3.67, 5.083, -14.135], [6.102, 6.951, -14.06], [6.094, 0.141, -14.072], [0.296, 3.562, -12.675], [2.943, 8.878, -12.489], [1.743, 0.63, -12.386], [1.744, 6.48, -12.354], [2.857, 3.532, -12.326], [5.862, 8.881, -12.352], [4.367, 0.515, -12.263], [4.377, 6.588, -12.259], [0.007, 3.554, -10.46], [1.545, 0.882, -10.393], [3.069, 3.548, -10.37], [1.548, 6.225, -10.36], [6.143, 8.883, -10.358], [4.608, 0.868, -10.341], [4.609, 6.235, -10.335], [3.082, 8.875, -10.285], [0.002, 1.785, -9.845], [4.629, 4.435, -9.841], [1.52, 4.442, -9.799], [3.072, 1.769, -9.769], [1.534, 9.768, -9.767], [0.004, 7.107, -9.764], [3.072, 7.107, -9.709], [4.613, 9.759, -9.714], [0.001, 1.78, -7.909], [4.619, 4.436, -7.91], [1.534, 4.44, -7.89], [3.072, 1.774, -7.874], [0.002, 7.108, -7.865], [1.531, 9.771, -7.862], [3.074, 7.102, -7.831], [4.616, 9.767, -7.834], [4.618, 2.666, -7.264], [1.532, 2.665, -7.257], [6.15, 5.324, -7.254], [3.078, 5.314, -7.25], [-0.0, 0.012, -7.241], [3.07, 0.001, -7.234], [1.534, 7.996, -7.226], [4.617, 7.989, -7.22], [-0.0, 0.005, -5.342], [3.073, 0.0, -5.339], [1.535, 2.663, -5.353], [-0.002, 5.328, -5.35], [4.615, 2.664, -5.357], [3.076, 5.322, -5.348], [1.535, 7.995, -5.333], [4.615, 7.993, -5.33], [4.615, 9.773, -4.722], [1.536, 9.772, -4.72], [6.151, 1.779, -4.725], [4.615, 4.438, -4.727], [3.076, 1.779, -4.728], [1.536, 4.438, -4.727], [6.153, 7.102, -4.72], [3.075, 7.101, -4.723], [4.615, 9.77, -2.831], [1.538, 9.77, -2.831], [6.153, 1.776, -2.831], [4.615, 4.441, -2.831], [3.077, 1.776, -2.831], [1.538, 4.441, -2.831], [6.153, 7.105, -2.831], [3.077, 7.105, -2.831], [3.077, 8.882, -2.204], [6.153, 8.882, -2.204], [4.615, 0.888, -2.204], [3.077, 3.553, -2.204], [1.538, 0.888, -2.204], [6.153, 3.553, -2.204], [4.615, 6.217, -2.204], [1.538, 6.217, -2.204], [3.077, 8.882, -0.317], [6.153, 8.882, -0.317], [4.615, 0.888, -0.317], [3.077, 3.553, -0.317], [1.538, 0.888, -0.317], [6.153, 3.553, -0.317], [4.615, 6.217, -0.317], [1.538, 6.217, -0.317], [0.0, 0.0, 0.314], [3.077, 0.0, 0.314], [1.538, 2.664, 0.314], [0.0, 5.329, 0.314], [4.615, 2.664, 0.314], [3.077, 5.329, 0.314], [1.538, 7.993, 0.314], [4.615, 7.993, 0.314], [0.0, 0.0, 2.206], [3.077, 0.0, 2.206], [1.538, 2.664, 2.206], [0.0, 5.329, 2.206], [4.615, 2.664, 2.206], [3.077, 5.329, 2.206], [1.538, 7.993, 2.206], [4.615, 7.993, 2.206], [3.077, 8.882, 2.831], [6.153, 8.882, 2.831], [4.615, 0.888, 2.831], [3.077, 3.553, 2.831], [1.538, 0.888, 2.831], [6.153, 3.553, 2.831], [4.615, 6.217, 2.831], [1.538, 6.217, 2.831], [3.078, 8.882, 4.723], [6.155, 8.883, 4.722], [4.614, 0.888, 4.721], [3.076, 3.554, 4.722], [1.538, 0.888, 4.723], [6.153, 3.553, 4.723], [4.615, 6.216, 4.722], [1.538, 6.22, 4.723], [4.617, 9.77, 5.347], [1.54, 9.77, 5.347], [6.151, 1.775, 5.345], [4.613, 4.44, 5.347], [3.078, 1.777, 5.344], [1.538, 4.444, 5.344], [6.151, 7.108, 5.346], [3.078, 7.106, 5.345], [3.078, 1.78, 7.237], [6.149, 1.776, 7.238], [1.536, 4.446, 7.238], [3.079, 7.104, 7.238], [1.544, 9.769, 7.244], [4.62, 9.772, 7.242], [6.147, 7.11, 7.24], [4.61, 4.438, 7.244], [1.534, 2.664, 7.853], [3.085, 10.663, 7.862], [6.146, 5.332, 7.857], [1.541, 7.987, 7.858], [3.076, 5.333, 7.87], [0.006, 10.66, 7.868], [4.614, 2.663, 7.876], [4.608, 8.0, 7.873], [1.527, 2.664, 9.735], [3.092, 10.666, 9.76], [1.543, 7.974, 9.752], [6.139, 5.339, 9.753], [3.072, 5.334, 9.78], [0.02, 10.657, 9.773], [4.596, 8.007, 9.783], [4.612, 2.66, 9.79], [1.526, 4.441, 10.359], [1.562, 9.754, 10.365], [6.145, 7.118, 10.374], [3.053, 1.783, 10.401], [4.611, 4.446, 10.407], [0.012, 1.775, 10.42], [4.629, 9.787, 10.422], [3.071, 7.101, 10.45], [1.232, 4.147, 12.697], [1.939, 9.277, 12.681], [2.584, 1.764, 12.807], [5.906, 7.174, 12.778], [4.903, 10.189, 12.868], [4.705, 4.461, 12.873], [6.019, 1.855, 12.878], [3.239, 6.99, 12.936], [0.295, 8.918, 14.579], [2.934, 3.731, 14.546], [0.508, 5.612, 14.614], [2.912, -0.023, 14.567], [4.729, 1.875, 15.158], [3.987, 8.497, 15.429], [4.067, 5.848, 15.414], [1.086, 0.143, 16.355], [1.123, 3.68, 16.392], [1.262, 7.273, 16.44], [3.516, 0.122, 17.396], [3.534, 3.73, 17.396], [3.468, 7.247, 17.75], [5.84, 1.919, 17.53], [5.794, 5.504, 17.486], [5.787, 8.993, 17.508], [2.173, 1.928, 18.63], [1.959, 5.379, 18.763], [1.969, 9.119, 18.762], [5.068, 0.026, 19.492], [5.067, 3.81, 19.5], [5.268, 7.236, 19.602], [2.694, 0.164, 20.747], [2.693, 3.676, 20.765], [2.796, 7.239, 20.709], [0.405, 1.916, 20.512], [0.465, 5.468, 20.905], [0.466, 9.015, 20.893], [4.329, 1.919, 21.713], [4.189, 5.452, 21.86], [4.187, 9.038, 21.842]]}, "structure_relaxed_in_r2scan": {"lattice_angstrom": [[6.153, 0.0, 0.0], [0.0, 10.658, 0.0], [-0.083, -1.656, 37.768]], "species": ["Ga", "Ga", "Ga", "Au", "Au", "Au", "Au", "Au", "Au", "Ga", "Ga", "Ga", "Ga", "Ga", "Ga", "C", "C", "C", "C", "C", "C", "C", "C", "Si", "Si", "Si", "Si", "Si", "Si", "Si", "Si", "C", "C", "C", "C", "C", "C", "C", "C", "Si", "Si", "Si", "Si", "Si", "Si", "Si", "Si", "C", "C", "C", "C", "C", "C", "C", "C", "Si", "Si", "Si", "Si", "Si", "Si", "Si", "Si", "C", "C", "C", "C", "C", "C", "C", "C", "Si", "Si", "Si", "Si", "Si", "Si", "Si", "Si", "C", "C", "C", "C", "C", "C", "C", "C", "Si", "Si", "Si", "Si", "Si", "Si", "Si", "Si", "C", "C", "C", "C", "C", "C", "C", "C", "Si", "Si", "Si", "Si", "Si", "Si", "Si", "Si", "C", "C", "C", "C", "C", "C", "C", "C", "Si", "Si", "Si", "Si", "Si", "Si", "Si", "Si", "C", "C", "C", "C", "C", "C", "C", "C", "Si", "Si", "Si", "Si", "Si", "Si", "Si", "Si", "C", "C", "C", "C", "C", "C", "C", "C", "Si", "Si", "Si", "Si", "Si", "Si", "Si", "Si", "Ga", "Ga", "Ga", "Ga", "Ga", "Ga", "Au", "Au", "Au", "Au", "Au", "Au", "Ga", "Ga", "Ga", "Ga", "Ga", "Ga", "Au", "Au", "Au", "Au", "Au", "Au", "Ga", "Ga", "Ga", "Ga", "Ga", "Ga", "Au", "Au", "Au", "Au", "Au", "Au", "Ga", "Ga", "Ga"], "cartesian_positions_angstrom": [[1.041, 2.2, -14.932], [1.005, 4.879, -14.916], [1.752, 8.881, -14.797], [3.611, 1.944, -14.156], [3.561, 5.183, -14.138], [6.078, 7.025, -14.048], [6.059, 0.085, -14.04], [0.333, 3.508, -12.653], [2.96, 8.877, -12.535], [1.722, 0.686, -12.386], [1.739, 6.451, -12.364], [2.957, 3.533, -12.31], [5.954, 8.887, -12.305], [4.367, 0.571, -12.248], [4.418, 6.509, -12.245], [0.015, 3.549, -10.447], [1.547, 0.878, -10.389], [3.081, 3.544, -10.357], [1.55, 6.222, -10.372], [6.151, 8.883, -10.34], [4.612, 0.867, -10.335], [4.616, 6.231, -10.328], [3.088, 8.874, -10.31], [0.009, 1.782, -9.831], [4.638, 4.432, -9.816], [1.53, 4.439, -9.798], [3.073, 1.767, -9.757], [1.544, 9.771, -9.765], [0.013, 7.103, -9.757], [3.075, 7.105, -9.724], [4.616, 9.761, -9.717], [0.005, 1.777, -7.906], [4.625, 4.435, -7.898], [1.537, 4.44, -7.888], [3.076, 1.773, -7.87], [0.007, 7.106, -7.864], [1.542, 9.769, -7.864], [3.078, 7.106, -7.844], [4.618, 9.764, -7.841], [4.623, 2.665, -7.259], [1.535, 2.666, -7.257], [6.156, 5.325, -7.253], [3.081, 5.319, -7.256], [0.005, 0.009, -7.246], [3.077, 0.002, -7.232], [1.539, 7.994, -7.227], [4.621, 7.99, -7.224], [0.002, 0.004, -5.347], [3.076, 0.001, -5.338], [1.537, 2.667, -5.352], [-0.0, 5.328, -5.351], [4.617, 2.663, -5.353], [3.078, 5.325, -5.353], [1.538, 7.998, -5.334], [4.618, 7.993, -5.332], [4.617, 9.772, -4.721], [1.537, 9.773, -4.719], [6.154, 1.777, -4.725], [4.616, 4.437, -4.727], [3.076, 1.778, -4.727], [1.538, 4.44, -4.727], [6.156, 7.102, -4.72], [3.077, 7.101, -4.722], [4.615, 9.77, -2.831], [1.538, 9.77, -2.831], [6.153, 1.776, -2.831], [4.615, 4.441, -2.831], [3.077, 1.776, -2.831], [1.538, 4.441, -2.831], [6.153, 7.105, -2.831], [3.077, 7.105, -2.831], [3.077, 8.882, -2.204], [6.153, 8.882, -2.204], [4.615, 0.888, -2.204], [3.077, 3.553, -2.204], [1.538, 0.888, -2.204], [6.153, 3.553, -2.204], [4.615, 6.217, -2.204], [1.538, 6.217, -2.204], [3.077, 8.882, -0.317], [6.153, 8.882, -0.317], [4.615, 0.888, -0.317], [3.077, 3.553, -0.317], [1.538, 0.888, -0.317], [6.153, 3.553, -0.317], [4.615, 6.217, -0.317], [1.538, 6.217, -0.317], [0.0, 0.0, 0.314], [3.077, 0.0, 0.314], [1.538, 2.664, 0.314], [0.0, 5.329, 0.314], [4.615, 2.664, 0.314], [3.077, 5.329, 0.314], [1.538, 7.993, 0.314], [4.615, 7.993, 0.314], [0.0, 0.0, 2.206], [3.077, 0.0, 2.206], [1.538, 2.664, 2.206], [0.0, 5.329, 2.206], [4.615, 2.664, 2.206], [3.077, 5.329, 2.206], [1.538, 7.993, 2.206], [4.615, 7.993, 2.206], [3.077, 8.882, 2.831], [6.153, 8.882, 2.831], [4.615, 0.888, 2.831], [3.077, 3.553, 2.831], [1.538, 0.888, 2.831], [6.153, 3.553, 2.831], [4.615, 6.217, 2.831], [1.538, 6.217, 2.831], [3.077, 8.882, 4.724], [6.154, 8.881, 4.723], [4.615, 0.885, 4.722], [3.075, 3.554, 4.724], [1.538, 0.889, 4.726], [6.153, 3.55, 4.725], [4.614, 6.215, 4.724], [1.537, 6.22, 4.725], [4.617, 9.769, 5.348], [1.538, 9.77, 5.348], [6.15, 1.775, 5.349], [4.614, 4.438, 5.349], [3.079, 1.778, 5.346], [1.537, 4.444, 5.346], [6.15, 7.107, 5.349], [3.078, 7.106, 5.347], [3.078, 1.783, 7.24], [6.15, 1.775, 7.24], [1.537, 4.449, 7.24], [3.077, 7.109, 7.239], [1.543, 9.768, 7.244], [4.618, 9.771, 7.241], [6.147, 7.112, 7.245], [4.611, 4.439, 7.245], [1.532, 2.667, 7.854], [3.084, 10.665, 7.862], [6.145, 5.336, 7.865], [1.54, 7.988, 7.869], [3.079, 5.339, 7.871], [0.004, 10.66, 7.868], [4.618, 2.664, 7.88], [4.606, 8.002, 7.878], [1.528, 2.669, 9.741], [3.089, 10.671, 9.759], [1.543, 7.98, 9.769], [6.141, 5.341, 9.765], [3.081, 5.34, 9.782], [0.011, 10.663, 9.775], [4.595, 8.008, 9.79], [4.62, 2.663, 9.802], [1.534, 4.447, 10.345], [1.558, 9.765, 10.366], [6.139, 7.119, 10.384], [3.06, 1.784, 10.393], [4.613, 4.448, 10.42], [0.016, 1.775, 10.421], [4.62, 9.788, 10.422], [3.073, 7.103, 10.452], [1.327, 4.304, 12.683], [1.931, 9.356, 12.687], [2.592, 1.782, 12.774], [5.898, 7.178, 12.79], [4.897, 10.152, 12.854], [4.767, 4.289, 12.882], [6.024, 1.869, 12.898], [3.213, 7.026, 12.945], [0.304, 8.939, 14.564], [2.903, 3.702, 14.536], [0.444, 5.555, 14.626], [2.934, 0.027, 14.566], [4.692, 1.894, 15.243], [3.992, 8.514, 15.429], [4.064, 5.83, 15.416], [1.115, 0.13, 16.364], [1.13, 3.682, 16.415], [1.24, 7.268, 16.408], [3.518, 0.125, 17.397], [3.541, 3.727, 17.368], [3.436, 7.241, 17.714], [5.857, 1.902, 17.545], [5.786, 5.513, 17.489], [5.762, 8.985, 17.464], [2.145, 1.934, 18.649], [1.969, 5.365, 18.776], [1.955, 9.136, 18.761], [5.055, 0.009, 19.491], [5.046, 3.814, 19.493], [5.262, 7.254, 19.577], [2.695, 0.186, 20.773], [2.682, 3.658, 20.78], [2.818, 7.236, 20.674], [0.369, 1.91, 20.54], [0.468, 5.465, 20.904], [0.482, 9.023, 20.912], [4.332, 1.928, 21.78], [4.205, 5.46, 21.868], [4.212, 9.02, 21.845]]}}, {"contact_face": "(001)", "contact_strains_percent": [-0.7, -1.5], "area_angstrom2": 65.6, "formula": "C72Au25Ga26Si72", "electron_barrier_eV": 1.33, "hole_barrier_eV": 1.58, "interface_energy_J_per_m2": 1.6, "rough_electron_barrier_at_the_opposite_face_eV": 1.86, "k_mesh": [4, 4, 1], "largest_force_eV_per_angstrom": 0.066, "relaxation_settled": true, "thickest_mixed_layer_angstrom": 0.0, "contact_atoms": 51, "contact_atoms_over_3.6_angstrom_from_the_semiconductors": 35, "structure_from_the_learned_potential": {"lattice_angstrom": [[6.153, 0.0, 0.0], [0.0, 10.658, 0.0], [0.938, 1.528, 37.514]], "species": ["Ga", "Ga", "Ga", "Au", "Au", "Au", "Au", "Au", "Au", "Ga", "Ga", "Ga", "Ga", "Ga", "Ga", "C", "C", "C", "C", "C", "C", "C", "C", "Si", "Si", "Si", "Si", "Si", "Si", "Si", "Si", "C", "C", "C", "C", "C", "C", "C", "C", "Si", "Si", "Si", "Si", "Si", "Si", "Si", "Si", "C", "C", "C", "C", "C", "C", "C", "C", "Si", "Si", "Si", "Si", "Si", "Si", "Si", "Si", "C", "C", "C", "C", "C", "C", "C", "C", "Si", "Si", "Si", "Si", "Si", "Si", "Si", "Si", "C", "C", "C", "C", "C", "C", "C", "C", "Si", "Si", "Si", "Si", "Si", "Si", "Si", "Si", "C", "C", "C", "C", "C", "C", "C", "C", "Si", "Si", "Si", "Si", "Si", "Si", "Si", "Si", "C", "C", "C", "C", "C", "C", "C", "C", "Si", "Si", "Si", "Si", "Si", "Si", "Si", "Si", "C", "C", "C", "C", "C", "C", "C", "C", "Si", "Si", "Si", "Si", "Si", "Si", "Si", "Si", "C", "C", "C", "C", "C", "C", "C", "C", "Si", "Si", "Si", "Si", "Si", "Si", "Si", "Si", "Ga", "Ga", "Ga", "Au", "Au", "Au", "Au", "Au", "Au", "Au", "Ga", "Ga", "Ga", "Ga", "Ga", "Au", "Au", "Au", "Au", "Au", "Au", "Ga", "Ga", "Ga", "Ga", "Ga", "Ga", "Au", "Au", "Au", "Au", "Au", "Au", "Ga", "Ga", "Ga"], "cartesian_positions_angstrom": [[3.698, 2.564, -15.427], [3.517, 10.371, -15.021], [2.696, 6.447, -14.728], [0.74, 10.208, -14.159], [1.358, 2.571, -14.135], [4.602, 8.185, -14.103], [4.63, 4.521, -14.103], [4.351, 0.537, -12.646], [1.598, 6.241, -12.48], [2.907, 3.893, -12.364], [4.896, 6.315, -12.314], [1.82, 0.867, -12.33], [2.881, 8.704, -12.346], [0.247, 8.589, -12.297], [0.15, 3.856, -12.33], [4.608, 0.876, -10.454], [3.068, 3.567, -10.382], [1.546, 0.886, -10.38], [4.623, 6.229, -10.338], [3.066, 8.87, -10.353], [0.001, 3.563, -10.369], [0.007, 8.867, -10.342], [1.526, 6.209, -10.282], [6.139, 1.766, -9.854], [4.613, 9.772, -9.819], [3.095, 1.778, -9.814], [4.612, 4.445, -9.778], [3.071, 7.1, -9.753], [1.537, 9.768, -9.761], [1.535, 4.44, -9.732], [0.003, 7.105, -9.711], [6.146, 1.77, -7.916], [4.612, 9.77, -7.893], [3.081, 1.778, -7.899], [4.612, 4.442, -7.874], [1.539, 9.771, -7.866], [3.079, 7.106, -7.85], [1.536, 4.434, -7.846], [6.15, 7.106, -7.83], [4.616, 2.66, -7.26], [6.147, 0.002, -7.259], [3.081, 0.004, -7.256], [1.534, 2.65, -7.259], [4.612, 8.003, -7.232], [1.54, 7.996, -7.227], [3.076, 5.327, -7.232], [6.15, 5.325, -7.226], [-0.003, 0.0, -5.353], [3.077, 0.001, -5.351], [1.535, 2.658, -5.352], [-0.003, 5.328, -5.333], [4.614, 2.663, -5.353], [3.076, 5.329, -5.336], [1.538, 7.995, -5.333], [4.612, 7.997, -5.335], [4.614, 9.773, -4.724], [1.538, 9.774, -4.726], [6.152, 1.774, -4.727], [4.614, 4.437, -4.721], [3.076, 1.774, -4.728], [1.537, 4.436, -4.724], [6.152, 7.107, -4.72], [3.076, 7.107, -4.718], [4.615, 9.77, -2.831], [1.538, 9.77, -2.831], [6.153, 1.776, -2.831], [4.615, 4.441, -2.831], [3.077, 1.776, -2.831], [1.538, 4.441, -2.831], [6.153, 7.105, -2.831], [3.077, 7.105, -2.831], [3.077, 8.882, -2.204], [6.153, 8.882, -2.204], [4.615, 0.888, -2.204], [3.077, 3.553, -2.204], [1.538, 0.888, -2.204], [6.153, 3.553, -2.204], [4.615, 6.217, -2.204], [1.538, 6.217, -2.204], [3.077, 8.882, -0.317], [6.153, 8.882, -0.317], [4.615, 0.888, -0.317], [3.077, 3.553, -0.317], [1.538, 0.888, -0.317], [6.153, 3.553, -0.317], [4.615, 6.217, -0.317], [1.538, 6.217, -0.317], [0.0, 0.0, 0.314], [3.077, 0.0, 0.314], [1.538, 2.664, 0.314], [0.0, 5.329, 0.314], [4.615, 2.664, 0.314], [3.077, 5.329, 0.314], [1.538, 7.993, 0.314], [4.615, 7.993, 0.314], [0.0, 0.0, 2.206], [3.077, 0.0, 2.206], [1.538, 2.664, 2.206], [0.0, 5.329, 2.206], [4.615, 2.664, 2.206], [3.077, 5.329, 2.206], [1.538, 7.993, 2.206], [4.615, 7.993, 2.206], [3.077, 8.882, 2.831], [6.153, 8.882, 2.831], [4.615, 0.888, 2.831], [3.077, 3.553, 2.831], [1.538, 0.888, 2.831], [6.153, 3.553, 2.831], [4.615, 6.217, 2.831], [1.538, 6.217, 2.831], [3.076, 8.882, 4.722], [6.152, 8.883, 4.723], [4.614, 0.889, 4.72], [3.077, 3.555, 4.722], [1.539, 0.888, 4.721], [6.154, 3.553, 4.719], [4.615, 6.22, 4.721], [1.538, 6.219, 4.721], [4.613, 9.771, 5.347], [1.538, 9.77, 5.349], [6.154, 1.776, 5.344], [4.618, 4.443, 5.346], [3.076, 1.778, 5.349], [1.537, 4.442, 5.349], [6.153, 7.106, 5.348], [3.076, 7.106, 5.349], [0.0, 1.775, 7.23], [4.623, 4.444, 7.233], [4.61, 9.771, 7.238], [1.535, 4.442, 7.238], [0.001, 7.108, 7.239], [3.078, 7.104, 7.241], [3.076, 1.78, 7.242], [1.536, 9.77, 7.243], [3.08, 5.32, 7.863], [4.623, 2.67, 7.862], [1.53, 2.667, 7.868], [4.618, 7.996, 7.869], [3.074, 10.66, 7.87], [6.148, 10.661, 7.868], [1.537, 7.992, 7.872], [0.002, 5.336, 7.88], [3.084, 5.308, 9.747], [4.631, 2.675, 9.747], [6.138, 10.658, 9.757], [4.619, 8.001, 9.764], [1.519, 2.667, 9.76], [1.539, 7.99, 9.77], [3.068, 0.008, 9.778], [0.006, 5.344, 9.778], [3.082, 7.091, 10.36], [3.075, 1.802, 10.353], [1.525, 9.771, 10.399], [1.542, 4.444, 10.43], [4.63, 4.445, 10.425], [4.607, 9.773, 10.422], [6.146, 1.769, 10.446], [6.154, 7.116, 10.462], [3.363, 6.656, 12.72], [3.332, 2.282, 12.695], [1.152, 9.722, 12.796], [1.483, 4.465, 12.875], [4.549, 9.753, 12.853], [4.653, 4.444, 12.926], [6.033, 1.632, 12.934], [6.082, 7.231, 12.959], [2.465, 0.647, 14.389], [2.558, 8.264, 14.493], [1.035, 2.906, 14.894], [1.098, 5.969, 14.927], [4.995, 0.88, 15.285], [5.058, 7.92, 15.35], [4.385, 4.358, 15.494], [2.888, 2.482, 16.658], [3.021, 6.339, 16.652], [2.964, 9.959, 16.777], [-0.34, 2.667, 17.146], [-0.288, 6.007, 17.154], [-0.29, 9.781, 17.021], [1.73, 4.457, 17.946], [1.626, 8.101, 17.883], [1.468, 0.853, 18.163], [3.786, 2.663, 19.074], [3.985, 6.211, 19.112], [3.974, 9.819, 19.161], [5.826, 4.285, 19.616], [5.817, 8.014, 19.497], [5.708, 1.038, 19.87], [2.561, 4.562, 20.521], [2.597, 7.989, 20.471], [2.605, 0.844, 20.649], [0.848, 2.772, 21.522], [0.675, 6.295, 21.246], [0.734, 9.698, 21.288]]}, "structure_relaxed_in_r2scan": {"lattice_angstrom": [[6.153, 0.0, 0.0], [0.0, 10.658, 0.0], [0.881, 1.812, 37.361]], "species": ["Ga", "Ga", "Ga", "Au", "Au", "Au", "Au", "Au", "Au", "Ga", "Ga", "Ga", "Ga", "Ga", "Ga", "C", "C", "C", "C", "C", "C", "C", "C", "Si", "Si", "Si", "Si", "Si", "Si", "Si", "Si", "C", "C", "C", "C", "C", "C", "C", "C", "Si", "Si", "Si", "Si", "Si", "Si", "Si", "Si", "C", "C", "C", "C", "C", "C", "C", "C", "Si", "Si", "Si", "Si", "Si", "Si", "Si", "Si", "C", "C", "C", "C", "C", "C", "C", "C", "Si", "Si", "Si", "Si", "Si", "Si", "Si", "Si", "C", "C", "C", "C", "C", "C", "C", "C", "Si", "Si", "Si", "Si", "Si", "Si", "Si", "Si", "C", "C", "C", "C", "C", "C", "C", "C", "Si", "Si", "Si", "Si", "Si", "Si", "Si", "Si", "C", "C", "C", "C", "C", "C", "C", "C", "Si", "Si", "Si", "Si", "Si", "Si", "Si", "Si", "C", "C", "C", "C", "C", "C", "C", "C", "Si", "Si", "Si", "Si", "Si", "Si", "Si", "Si", "C", "C", "C", "C", "C", "C", "C", "C", "Si", "Si", "Si", "Si", "Si", "Si", "Si", "Si", "Ga", "Ga", "Ga", "Au", "Au", "Au", "Au", "Au", "Au", "Au", "Ga", "Ga", "Ga", "Ga", "Ga", "Au", "Au", "Au", "Au", "Au", "Au", "Ga", "Ga", "Ga", "Ga", "Ga", "Ga", "Au", "Au", "Au", "Au", "Au", "Au", "Ga", "Ga", "Ga"], "cartesian_positions_angstrom": [[3.891, 2.373, -15.121], [3.789, 10.097, -15.138], [2.724, 6.397, -14.792], [1.369, 9.827, -14.1], [1.467, 2.701, -14.066], [4.734, 7.957, -14.079], [4.729, 4.593, -14.081], [4.473, 1.008, -12.712], [1.523, 6.275, -12.551], [2.891, 3.99, -12.339], [4.981, 6.229, -12.225], [1.82, 0.904, -12.328], [2.956, 8.583, -12.366], [0.075, 8.779, -12.272], [-0.137, 3.366, -12.297], [4.603, 0.906, -10.458], [3.055, 3.593, -10.378], [1.548, 0.896, -10.374], [4.621, 6.23, -10.305], [3.06, 8.872, -10.389], [-0.023, 3.549, -10.345], [-0.002, 8.894, -10.331], [1.51, 6.228, -10.317], [6.144, 1.768, -9.801], [4.596, 9.787, -9.826], [3.08, 1.807, -9.808], [4.598, 4.449, -9.743], [3.062, 7.107, -9.758], [1.542, 9.781, -9.764], [1.514, 4.455, -9.757], [-0.002, 7.123, -9.71], [6.143, 1.772, -7.893], [4.602, 9.785, -7.903], [3.079, 1.788, -7.898], [4.607, 4.446, -7.856], [1.537, 9.779, -7.872], [3.068, 7.112, -7.862], [1.524, 4.448, -7.861], [6.149, 7.12, -7.835], [4.611, 2.668, -7.247], [6.145, 0.004, -7.256], [3.074, 0.015, -7.255], [1.532, 2.666, -7.258], [4.603, 8.011, -7.242], [1.537, 8.007, -7.228], [3.067, 5.335, -7.235], [6.144, 5.338, -7.227], [-0.005, 0.004, -5.354], [3.075, 0.009, -5.353], [1.535, 2.666, -5.355], [-0.004, 5.336, -5.337], [4.614, 2.668, -5.349], [3.072, 5.335, -5.341], [1.537, 8.002, -5.337], [4.61, 8.005, -5.345], [4.612, 9.776, -4.722], [1.537, 9.777, -4.724], [6.151, 1.778, -4.725], [4.612, 4.443, -4.72], [3.074, 1.78, -4.725], [1.535, 4.442, -4.722], [6.15, 7.113, -4.72], [3.074, 7.111, -4.719], [4.615, 9.77, -2.831], [1.538, 9.77, -2.831], [6.153, 1.776, -2.831], [4.615, 4.441, -2.831], [3.077, 1.776, -2.831], [1.538, 4.441, -2.831], [6.153, 7.105, -2.831], [3.077, 7.105, -2.831], [3.077, 8.882, -2.204], [6.153, 8.882, -2.204], [4.615, 0.888, -2.204], [3.077, 3.553, -2.204], [1.538, 0.888, -2.204], [6.153, 3.553, -2.204], [4.615, 6.217, -2.204], [1.538, 6.217, -2.204], [3.077, 8.882, -0.317], [6.153, 8.882, -0.317], [4.615, 0.888, -0.317], [3.077, 3.553, -0.317], [1.538, 0.888, -0.317], [6.153, 3.553, -0.317], [4.615, 6.217, -0.317], [1.538, 6.217, -0.317], [0.0, 0.0, 0.314], [3.077, 0.0, 0.314], [1.538, 2.664, 0.314], [0.0, 5.329, 0.314], [4.615, 2.664, 0.314], [3.077, 5.329, 0.314], [1.538, 7.993, 0.314], [4.615, 7.993, 0.314], [0.0, 0.0, 2.206], [3.077, 0.0, 2.206], [1.538, 2.664, 2.206], [0.0, 5.329, 2.206], [4.615, 2.664, 2.206], [3.077, 5.329, 2.206], [1.538, 7.993, 2.206], [4.615, 7.993, 2.206], [3.077, 8.882, 2.831], [6.153, 8.882, 2.831], [4.615, 0.888, 2.831], [3.077, 3.553, 2.831], [1.538, 0.888, 2.831], [6.153, 3.553, 2.831], [4.615, 6.217, 2.831], [1.538, 6.217, 2.831], [3.073, 8.88, 4.723], [6.15, 8.882, 4.724], [4.612, 0.888, 4.722], [3.076, 3.552, 4.724], [1.537, 0.886, 4.722], [6.152, 3.55, 4.72], [4.614, 6.217, 4.722], [1.536, 6.216, 4.723], [4.609, 9.771, 5.347], [1.535, 9.769, 5.351], [6.152, 1.775, 5.347], [4.616, 4.442, 5.347], [3.073, 1.776, 5.351], [1.535, 4.44, 5.349], [6.15, 7.106, 5.349], [3.074, 7.104, 5.349], [-0.004, 1.772, 7.235], [4.619, 4.442, 7.236], [4.602, 9.769, 7.238], [1.531, 4.44, 7.241], [-0.006, 7.106, 7.242], [3.072, 7.098, 7.243], [3.069, 1.778, 7.247], [1.53, 9.766, 7.248], [3.077, 5.315, 7.865], [4.618, 2.668, 7.866], [1.524, 2.667, 7.877], [4.61, 7.994, 7.87], [3.067, 10.659, 7.872], [6.138, 10.657, 7.869], [1.531, 7.986, 7.875], [-0.001, 5.335, 7.885], [3.085, 5.302, 9.761], [4.626, 2.667, 9.755], [6.126, 10.649, 9.759], [4.608, 7.997, 9.771], [1.513, 2.667, 9.784], [1.53, 7.982, 9.784], [3.057, 0.007, 9.796], [0.006, 5.344, 9.791], [3.074, 7.082, 10.343], [3.07, 1.804, 10.348], [1.506, 9.763, 10.39], [1.541, 4.444, 10.424], [4.634, 4.436, 10.416], [4.596, 9.765, 10.403], [6.14, 1.753, 10.455], [6.138, 7.115, 10.468], [3.398, 6.622, 12.691], [3.494, 2.201, 12.697], [1.153, 9.738, 12.771], [1.541, 4.466, 12.857], [4.427, 9.788, 12.825], [4.756, 4.428, 12.898], [6.054, 1.566, 12.911], [6.004, 7.309, 12.943], [2.412, 0.668, 14.382], [2.494, 8.238, 14.428], [0.931, 2.93, 14.881], [1.01, 5.986, 14.896], [4.911, 1.053, 15.317], [4.983, 7.824, 15.398], [4.515, 4.374, 15.453], [2.9, 2.576, 16.544], [3.003, 6.281, 16.569], [3.012, 9.833, 16.718], [-0.302, 2.731, 17.179], [-0.27, 6.018, 17.201], [-0.244, 9.8, 16.864], [1.723, 4.443, 18.008], [1.51, 8.033, 17.796], [1.55, 0.851, 18.012], [3.832, 2.686, 18.974], [3.948, 6.2, 19.036], [4.135, 9.871, 19.061], [5.855, 4.325, 19.698], [5.795, 7.946, 19.592], [5.814, 1.186, 19.747], [2.73, 4.447, 20.526], [2.569, 8.076, 20.259], [2.635, 0.891, 20.468], [0.982, 2.763, 21.637], [0.895, 6.205, 21.219], [0.748, 9.83, 21.115]]}}], "notes_on_the_results": {"notes": ["the search could add or remove atoms at the chemical potentials given, as if from a reservoir, and the interface energy includes what that gained; had the two crystals been their only source, with pure elements left over, the same cells would give 1.62 J/m², or less if those elements reacted in turn"]}, "run_times": ["structure search with the learned potential PET-MAD, 2 runs (195 to 198 atoms): 1,037 to 1,127 s each on 16 vCPUs (AMD EPYC).", "r²SCAN relaxation in our DFT code, 2 runs (195 to 198 atoms): 247 to 515 s each on 16 vCPUs (AMD EPYC, Intel Xeon).", "r²SCAN single point in our DFT code (198 atoms): 853 s on 16 vCPUs (AMD EPYC).", "r²SCAN single point in our DFT code (195 atoms): 237 s on 16 vCPUs (AMD EPYC)."]}